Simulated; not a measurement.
{"formula": "MgSnSb2", "space_group": "I-42d", "property": "surface energy and band edges", "of": {"face": "(1 1 0)", "termination": "MgSnSb2, with MgSnSb2 at 2.31 Å beneath it as cut"}, "method": {"name": "r²SCAN+rVV10 on a slab, with HSE06 for the band edges that are marked so", "program": "dft", "known_error": "In our tests on ten faces, ionisation energies were on average 0.4 eV off in HSE06 and 0.8 in r²SCAN, and up to 1.1 and 1.7 too low (MgO), and seven faces' affinities 0.3 and 0.4 eV off on average, and up to 0.9 and 1.2; the surface energy is untested."}, "notes": ["The band edges are the crystal's own, and leave out the face's states in the gap.", "The cut breaks 3.4 Mg–Sb (2.81 Å) and 3.4 Sn–Sb (2.82 Å) bonds per nm², for the two new faces together.", "The slab is bare and stoichiometric. A learned potential (PET-OMat) chose its cut and starting positions, from which r²SCAN+rVV10 relaxed it, with its middle held. A reconstruction may have been missed.", "The remaining notes are on the crystal's structure and ground state.", "Without spin–orbit coupling, a narrow gap in r²SCAN+rVV10 of a compound of Sb, Te, Hg or Tl can be too wide as well as too narrow.", "With spin–orbit coupling a gap in r²SCAN+rVV10 is usually too narrow, so it needn't be nearer the real one than the gap without."], "structure": {"cell": {"a": 6.538, "c": 12.842}, "sites": [["Mg", "4a", 0, 0, 0], ["Sn", "4b", 0, 0, 0.5], ["Sb", "8d", 0.249, 0.25, 0.125]], "relaxed_in": "r²SCAN+rVV10", "starting_structure": "a calculated one, made by putting other elements into a structure from the Materials Project or the Crystallography Open Database and relaxing it with the learned potential PET-OMat", "slab": {"atoms": 40, "thickness_A": 23.1, "surface_cell": {"a": 7.91, "b": 7.91, "gamma": 108.5}}}, "values": {"surface_energy_J_per_m2": 0.61, "ionisation_energy_eV": 4.96, "electron_affinity_eV": 4.15, "ionisation_energy_hse06_eV": 5.07, "electron_affinity_hse06_eV": 4.05, "gap_at_face_eV": 0.54, "empty_surface_states_below_conduction_bottom_eV": 0.26, "tensile_surface_stress_averaged_over_directions_N_per_m": 0.5, "outer_atoms_move_out_from_slab_middle_A": {"Sb": {"least": 0.15, "greatest": 0.43}, "Mg": -0.51, "Sn": -0.54}}, "ground_state": {"method": "r²SCAN+rVV10", "program": "dft", "energy_above_hull_meV_per_atom": 22, "magnetic_order": "none"}, "notes_on_the_results": {"notes": ["The values leave out spin–orbit coupling, which takes the crystal's gap from 0.80 to 0.62 eV, and can move both band edges."]}, "run_times": {"this_property": ["The learned potential PET-OMat, first guess at the structure, which DFT may not use (8 atoms): 11 s on 4 vCPUs (AMD EPYC).", "The learned potential PET-OMat, screening and relaxations of candidate slabs, 4 runs (at most 128 atoms): from 30 s (1 face) to 4.5 min (13 faces) on 16 vCPUs, summing to 6.9 min.", "r²SCAN+rVV10 single point, 28 runs: from 13 s (24 atoms, 9 k-points, cell with vacuum) to 3.5 min (64 atoms, 35 k-points, cell with vacuum) on 16 vCPUs (AMD EPYC), summing to 29 min.", "r²SCAN+rVV10 single point, 2 runs: 19 s (8 atoms, 120 k-points) and 37 s (16 atoms, 60 k-points) on 4 vCPUs (AMD EPYC).", "r²SCAN+rVV10 single point, 2 runs (8 atoms): 19 s (128 k-points) and 39 s (144 k-points) on 4 vCPUs (AMD EPYC).", "r²SCAN+rVV10 single point (24 atoms, 16 k-points, cell with vacuum): 33 s on 16 vCPUs (AMD EPYC).", "r²SCAN+rVV10 relaxation in a fixed cell, 10 runs (cell with vacuum): from 38 s (32 atoms, 8 k-points, 5 steps) to 4.7 min (64 atoms, 8 k-points, 6 steps) on 16 vCPUs (AMD EPYC), summing to 18 min.", "r²SCAN+rVV10 single point with band energies, 4 runs (cell with vacuum): from 84 s (40 atoms, 16 k-points, bands at 20 k-points) to 6.3 min (64 atoms, 12 k-points, bands at 17 k-points) on 16 vCPUs (AMD EPYC), summing to 12 min.", "r²SCAN+rVV10 single point with band energies (8 atoms, 75 k-points, bands at 1 k-point): 13 s on 4 vCPUs (AMD EPYC).", "HSE06 single point with band energies (8 atoms, 75 k-points, bands at 2 k-points): 97 s on 16 vCPUs (Intel Xeon).", "HSE06 single point, 4 runs (cell with vacuum): from 1.7 min (24 atoms, 9 k-points) to 7.8 min (48 atoms, 6 k-points) on 16 vCPUs (AMD EPYC), summing to 14 min.", "r²SCAN+rVV10 relaxation in a fixed cell (24 atoms, 9 k-points, cell with vacuum, 5 steps): 65 s on 4 vCPUs (Intel Xeon 6975P-C).", "Together these used 22 vCPU-hours.", "These runs were for 7 cuts of its faces together."]}}